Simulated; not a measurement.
{"formula": "Tb2RuB6", "space_group": "Pbam", "property": "Bader charges", "method": {"name": "r²SCAN, with Bader's analysis of the density", "program": "our DFT code", "known_error": "In our tests on ten compounds of lanthanides with 4f in the core, our DFT code's charge on the lanthanide was 0.03 to 0.08 e higher than VASP's, and no other element's differed by more."}, "notes": ["Sites are numbered by element in the order of the structure's list, and are given only where an element's atoms differ by 0.05 e or more.", "A Bader charge is not an oxidation state: in a salt it's usually smaller, and in an alloy it also counts how the atoms share the space.", "Our own script averages the atoms' charges, and gives any maximum of the density on a bond between two like atoms of a non-metal or metalloid to those atoms.", "Electrons between the atoms, as in an electride, count as an atom's unless the density has a maximum there.", "The remaining notes are on the crystal's structure and ground state.", "Tb is calculated as trivalent, with its 4f electrons held in the core, so their moment and levels are left out. Its PAW file is pslibrary's, regenerated with an added f projector that was set by agreement with VASP."], "values": {"mean_charges_e": {"Tb": 1.63, "Ru": 0.0, "B": -0.54}, "charges_of_unlike_sites_e": {"Tb1": 1.55, "Tb2": 1.71, "B1": -0.52, "B2": -0.46, "B3": -0.81, "B4": -0.46, "B5": -0.52, "B6": -0.49}, "mean_basin_volumes_Å3": {"Tb": 13.8, "Ru": 14.7, "B": 9.1}}, "structure": {"cell": {"a": 9.169, "b": 11.527, "c": 3.676}, "sites": [["Tb", "4g", 0.056, 0.1272, 0], ["Tb", "4g", 0.1766, 0.4138, 0], ["Ru", "4g", 0.1379, 0.6786, 0], ["B", "4h", 0.0152, 0.2871, 0.5], ["B", "4h", 0.054, 0.5677, 0.5], ["B", "4h", 0.1129, 0.9687, 0.5], ["B", "4h", 0.1327, 0.814, 0.5], ["B", "4h", 0.2099, 0.2328, 0.5], ["B", "4h", 0.2468, 0.5802, 0.5]], "relaxed_in": "r²SCAN", "starting_structure": "a calculated one from the Materials Project"}, "ground_state": {"method": "r²SCAN", "program": "our DFT code", "energy_above_hull_meV_per_atom": 0, "magnetic_order_without_4f_moments": "none"}, "run_times": {"this_property": ["Our DFT code, r²SCAN single point with Bader charges (36 atoms, 240 k-points): 41 s on 16 vCPUs (AMD EPYC)."]}}